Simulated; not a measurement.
{"formula": "MgAuF6", "space_group": "R-3", "property": "magnetic ground state among collinear orders", "method": {"name": "r²SCAN", "program": "dft", "known_error": "On insulators without a U in our tests, it told rightly whether a magnet has a net moment or is an antiferromagnet in 124 of 135, missed measured ordered moments by 0.4 μB on average, and gave an order to 9 of 22 that really have none. Its competing phases and elements may have used any of our builds. Put on one zero, their energies agreed within 0.13 meV per atom in nine of ten, but about one magnetic run in fifty ended in another state."}, "notes": ["The moments are spins alone, and a site's is that within a sphere whose radius is about 0.4 of its atom's shortest bond.", "The values with spin–orbit coupling rest on a further run, with no atom moved and the spins started along c. All the others leave it out."], "caution": "Some of these results are doubtful; see the notes after them.", "structure": {"cell": {"a": 5.019, "c": 13.962}, "sites": [["Mg", "3a", 0, 0, 0], ["Au", "3b", 0, 0, 0.5], ["F", "18f", 0.0001, 0.3526, 0.7492]], "relaxed_in": "r²SCAN", "starting_structure": "a calculated one from the Alexandria database"}, "values": {"magnetic_order": "ferromagnetic", "kind_of_order_is_decided_in_this_method": false, "net_moment_μB_per_formula_unit": 1.0, "magnetisation_T": 0.11, "site_moments_μB": {"Au": 0.42, "F": [0.2, 0.02]}, "with_spin_orbit": {"sizes_of_spin_moments_μB": {"Au": 0.41, "F": {"from": 0.02, "to": 0.19}}, "net_spin_moment_μB_per_formula_unit": 0.98}, "without_it_on_the_same_k_points": {"sizes_of_spin_moments_μB": {"Au": 0.42, "F": {"from": 0.02, "to": 0.2}}, "net_spin_moment_μB_per_formula_unit": 1.0}, "list_of_orders_from_another_structure_or_filling": [{"order": "spins opposed in none of the Au–Au pairs at 4.96 Å, all at 5.00 Å and all at 5.43 Å", "energy_meV_per_magnetic_atom": -0.2}, {"order": "spins opposed in all of the Au–Au pairs at 4.96 Å, all at 5.00 Å and half at 5.43 Å", "energy_meV_per_magnetic_atom": 0.0}, {"order": "spins opposed in all of the Au–Au pairs at 4.96 Å, none at 5.00 Å and half at 5.43 Å", "energy_meV_per_magnetic_atom": 0.0}, {"order": "parallel spins", "energy_meV_per_magnetic_atom": 0}]}, "ground_state": {"method": "r²SCAN", "program": "dft", "energy_above_hull_meV_per_atom": 66}, "notes_on_the_results": {"notes": ["By their coarse meshes of k-points, the list's energies can be several meV off.", "The runs in the list of orders had another structure, spin state or filling of the orbitals than the ground state, so their energies don't measure the coupling of its spins.", "The lowest orders that were compared lie within 1 meV per magnetic atom of each other, so in this method the crystal would order only below about 10 K, if at all, unless other pairs of spins couple more strongly.", "The magnetic order is undecided, since the lowest states are too close to rank with confidence. One of them has opposed spins and no net moment, and the values are for another.", "No state is clearly lower than this one, of those found from 13 collinear starts. The list's distances and energies, per Au, are from rougher runs with fewer k-points, on one structure close to the final one. With the two compared states relaxed and with the full k-points, the best other state lies 0.2 meV per Au lower. That is so slight that parallel spins are shown by convention. In the rougher runs, an opposed order at −0.2 meV per Au has a gap in r²SCAN that is 0.10 eV wider than parallel spins'. The list leaves out further states, from +0.1 up.", "Parallel spins gain 243 meV per Au on leaving the crystal's symmetry, under which the electrons share a degenerate level's orbitals equally. That comes from filling some of those orbitals rather than others, together with the distortion, and mostly from the filling if the atoms hardly move.", "A distortion to a lower symmetry strains the crystal by up to 2.7% and shifts atoms by up to 0.08 Å, which is averaged out in the structure that is given. Before that averaging, Au has 6 F (4 at 1.94 and 2 at 2.14 Å).", "Without a U, the gap in r²SCAN of a compound with moments on an open d shell can be several times too narrow."]}}